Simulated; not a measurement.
{"formula": "ErWO4Cl", "space_group": "C2/m", "property": "phonon spectrum", "method": {"name": "harmonic phonons by finite displacements in r²SCAN", "program": "Our DFT code for the forces and phonopy 4.13 for the interpolation, with our own scripts for the force constants and sums", "known_error": "In our tests of r²SCAN, 11 of 136 crystals with a measured structure had an imaginary mode, and in 7 crystals whose lowest mode was at 20i to 73i cm⁻¹, VASP's lay within 9 cm⁻¹ of it."}, "notes": ["The LO–TO splitting is from Born charges and ε∞ found by perturbation theory in our DFT code with r²SCAN.", "The optical frequencies at Γ are without the shift of the longitudinal modes.", "The zone's boundary is listed only where a wave doubles the cell.", "A negative frequency is an imaginary one.", "Wavevectors q are in the reciprocal axes of the conventional cell.", "Our tests of these vibrations against measurement had no crystal with a partly filled 4f shell in the core.", "The values leave out spin–orbit coupling.", "The remaining notes are on the crystal's structure and ground state.", "Er is calculated as trivalent, with its 4f electrons held in the core, so their moment and levels are left out. Its PAW file is pslibrary's, regenerated with an added f projector that was set by agreement with VASP.", "The gap in r²SCAN is usually too narrow, but the 4f levels that are left out, above all Pr's and Tb's, can really lie inside a wide gap, and make the real one narrower still.", "The ground state's values with spin–orbit coupling are our DFT code's without it, plus the changes that VASP finds in r²SCAN, since our DFT code can't add it with our PAW files that hold 4f electrons in the core."], "caution": "Some of these results are doubtful; see the notes after them.", "structure": {"cell": {"a": 10.194, "b": 7.182, "c": 6.809, "beta": 107.72}, "sites": [["Er", "4i", 0.2231, 0, 0.1133], ["W", "4i", 0.3632, 0, 0.733], ["O", "4i", 0.2971, 0, 0.463], ["O", "4i", 0.4549, 0, 0.1928], ["O", "8j", 0.2015, 0.3079, 0.156], ["Cl", "4i", 0.0095, 0, 0.7653]], "relaxed_in": "r²SCAN", "starting_structure": "a calculated one from the Materials Project"}, "values": {"has_imaginary_modes": true, "most_imaginary_frequency_cm-1": -11, "most_imaginary_at": "q = (4/5, 0, −1/5)", "highest_frequency_cm-1": 1015, "optical_frequencies_at_gamma_cm-1": [50, 68, 81, 85, 102, 107, 112, 122, 135, 148, 149, 151, 159, 174, 192, 210, 214, 216, 229, 234, 238, 262, 277, 302, 309, 337, 340, 342, 371, 388, 392, 790, 832, 837, 844, 869, 915, 996, 1006], "highest_longitudinal_frequency_at_gamma_cm-1": 1010, "frequencies_at_zone_boundary_cm-1": {"q = (1, 0, 0)": [31, 45, 52, 58, 81, 82, 96, 100, 115, 126, 126, 137, 138, 145, 152, 156, 176, 202, 221, 221, 222, 240, 243, 248, 266, 272, 296, 307, 321, 329, 351, 371, 388, 410, 790, 837, 859, 865, 893, 938, 999, 999], "q = (0, 0, 1/2)": [35, 45, 51, 58, 76, 85, 88, 90, 104, 115, 139, 139, 144, 153, 156, 157, 181, 186, 194, 210, 218, 233, 234, 241, 281, 293, 310, 317, 319, 350, 353, 360, 393, 402, 790, 834, 837, 845, 866, 976, 1008, 1011], "q = (1, 0, 1/2)": [37, 40, 63, 81, 83, 95, 98, 102, 107, 118, 135, 138, 152, 157, 158, 174, 189, 197, 199, 209, 214, 225, 230, 240, 282, 290, 291, 311, 328, 332, 359, 371, 387, 398, 790, 826, 836, 856, 915, 938, 1000, 1007], "q = (1/2, 1/2, 0)": [44, 46, 67, 74, 87, 95, 99, 113, 116, 117, 125, 129, 143, 151, 159, 161, 180, 186, 199, 208, 223, 238, 239, 249, 280, 290, 291, 306, 322, 334, 347, 370, 388, 398, 817, 840, 855, 863, 872, 954, 997, 1000], "q = (1/2, 1/2, 1/2)": [57, 70, 77, 79, 85, 91, 93, 96, 124, 124, 131, 141, 147, 150, 160, 171, 185, 190, 197, 197, 207, 223, 238, 242, 287, 295, 299, 307, 329, 347, 352, 365, 387, 393, 811, 813, 845, 856, 915, 932, 998, 1011]}, "dispersion_cm-1": {"(ζ, 0, 0)": {"ζ = 0": [0, 0, 0, 50, 68, 81, 85, 102, 107, 112, 122, 135, 149, 151, 159, 169, 181, 192, 210, 216, 229, 232, 238, 249, 262, 285, 302, 309, 340, 342, 345, 371, 388, 392, 790, 837, 844, 865, 869, 969, 1000, 1006], "ζ = 1/2*": [16, 39, 56, 67, 73, 78, 92, 100, 105, 120, 135, 138, 140, 143, 144, 167, 186, 192, 205, 211, 230, 234, 238, 260, 265, 278, 297, 313, 326, 340, 349, 371, 386, 402, 790, 837, 850, 866, 877, 959, 995, 1005], "ζ = 1": [31, 45, 52, 58, 81, 82, 96, 100, 115, 126, 126, 137, 138, 145, 152, 156, 176, 202, 221, 221, 222, 240, 243, 248, 266, 272, 296, 307, 321, 329, 351, 371, 388, 410, 790, 837, 859, 865, 893, 938, 999, 999]}, "(0, ζ, 0)": {"ζ = 0": [0, 0, 0, 50, 74, 81, 85, 102, 107, 112, 122, 139, 148, 151, 159, 174, 175, 192, 210, 214, 216, 234, 236, 238, 274, 277, 302, 309, 337, 342, 342, 371, 388, 392, 832, 837, 844, 869, 898, 915, 996, 1006], "ζ = 1/2*": [33, 40, 62, 78, 86, 95, 101, 106, 110, 114, 133, 134, 147, 152, 156, 168, 169, 197, 199, 208, 231, 237, 237, 247, 273, 286, 293, 308, 327, 336, 339, 371, 389, 398, 815, 840, 854, 864, 901, 930, 995, 1001], "ζ = 1": [31, 45, 52, 58, 81, 82, 96, 100, 115, 126, 126, 137, 138, 145, 152, 156, 176, 202, 221, 221, 222, 240, 243, 248, 266, 272, 296, 307, 321, 329, 351, 371, 388, 410, 790, 837, 859, 865, 893, 938, 999, 999]}, "(0, 0, ζ)": {"ζ = 0": [0, 0, 0, 50, 68, 81, 85, 102, 107, 112, 130, 135, 148, 149, 151, 159, 192, 192, 210, 216, 226, 229, 238, 240, 262, 298, 302, 309, 339, 340, 342, 371, 392, 402, 790, 836, 837, 844, 869, 981, 1006, 1010], "ζ = 1/4*": [21, 31, 49, 57, 64, 79, 87, 95, 106, 111, 138, 139, 150, 150, 152, 154, 189, 194, 206, 211, 213, 231, 231, 247, 268, 300, 302, 325, 325, 337, 350, 367, 392, 403, 790, 835, 837, 844, 868, 978, 1006, 1011], "ζ = 1/2": [35, 45, 51, 58, 76, 85, 88, 90, 104, 115, 139, 139, 144, 153, 156, 157, 181, 186, 194, 210, 218, 233, 234, 241, 281, 293, 310, 317, 319, 350, 353, 360, 393, 402, 790, 834, 837, 845, 866, 976, 1008, 1011]}}, "density_of_states": {"bin_width_cm-1": 100, "percent_of_modes": [17, 27, 20, 17, 1, 0, 0, 1, 10, 5, 3], "percent_imaginary": "<0.1"}, "mean_frequency_cm-1": null, "zero_point_energy_meV_per_atom": null, "vibrational_entropy_J_per_K_mol_atoms": null, "isochoric_heat_capacity_J_per_K_mol_atoms": null}, "ground_state": {"method": "r²SCAN", "program": "our DFT code", "energy_above_hull_meV_per_atom": 0, "magnetic_order_without_4f_moments": "none"}, "notes_on_the_results": {"notes": ["The force constants are from frozen waves at 6 distinct wavevectors, on a superlattice that is at least 12 Å across. One more wave was calculated, where the interpolation was imaginary.", "There are imaginary modes at 1 of the 7 wavevectors that were calculated. The lowest calculated mode is 11i cm⁻¹ at q = (4/5, 0, −1/5). It has 45% of its kinetic energy on W, 26% on O and 25% on Er, and moves the atoms mostly along b. O moves furthest. So the crystal would probably distort at 0 K, unless zero-point motion prevents it. Heat can make such a structure stable, which harmonic phonons can't show.", "The sums over the modes don't count as values, since they need every mode to be real. With every imaginary mode taken as a real one of the same size, the sums over the zone give a mean frequency of 332 cm⁻¹, a zero-point energy of 61.8 meV per atom, and at 298 K an entropy of 25.7 and a heat capacity of 19.6 J/(K·mol of atoms). The lowest gap in the spectrum runs from 374 to 386 cm⁻¹.", "The dispersion's lines are in the reciprocal axes of the conventional cell, and run from Γ up to the wave that doubles the primitive cell. A point with * is interpolated, which is least sure for the lowest branches, and can make a real mode imaginary. At ζ = 0 the longitudinal modes have their shift for that direction. Here the interpolation may well make the lowest modes too soft."]}, "run_times": {"this_property": ["Our DFT code, r²SCAN single point, 28 runs (14 atoms): from 17 s (50 k-points) to 30 s (4×4×4 k-mesh) on 4 vCPUs (AMD EPYC), summing to 11 min.", "Our DFT code, r²SCAN single point, 94 runs: from 11 s (28 atoms, 32 k-points) to 37 s (70 atoms, 10 k-points) on 16 vCPUs (AMD EPYC), summing to 28 min.", "Our DFT code, r²SCAN DFPT permittivity and Born charges with their ground state (14 atoms, 48 k-points): 2.0 min on 16 vCPUs (AMD EPYC).", "phonopy, phonon spectrum and thermal properties from given force constants (14 atoms): 4 s on 4 vCPUs (AMD EPYC).", "phonopy, phonon density of states from given force constants (14 atoms): 2 s on 4 vCPUs (AMD EPYC).", "phonopy, phonon dispersion from given force constants (14 atoms): 2 s on 4 vCPUs (AMD EPYC).", "Together these used 8.6 vCPU-hours."]}}